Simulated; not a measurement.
{"material": "P2₁/c XeF₃(010) on P6₃mc CdS(10-10)", "family": "junctions of semiconductors and insulators", "design": {"substrate": "CdS", "film": "XeF3", "fit": 1}, "method": "One abrupt interface between two stoichiometric slabs in vacuum, at 0 K, with the film strained to the substrate. Indices are on the axes of each space group's standard setting. Each crystal was relaxed beforehand in r²SCAN+rVV10 in VASP. The learned potential PET-MAD ranked its faces and endings, and with D3 chose the arrangement, and but for magnetic metals and some other magnets set the film's thinning and inner displacements and each slab's far face, which DFT holds as they are. r²SCAN+rVV10 in our DFT code (PAW, 480 eV, dipole correction) relaxed up to 6 Å on each side of the interface, and the same atoms of each slab alone, for up to three pairs of endings. The values are those of the pair with the highest work of separation less the cost of its two cuts, which is the potential's less what the bare slabs gain in DFT. Band edges are those of the unstrained bulk crystals in HSE06, plus any spin–orbit shift from r²SCAN in VASP, lined up by the atoms' potentials in each slab's middle, and followed to the interface along any field there.", "check_against_measurements": {"summary": "The valence offsets were compared with published measurements on 103 pairs, whatever face was measured, and the conduction offsets on 40, many of them derived from measured gaps. They were 0.91 and 0.93 eV off (root mean square). Half of the valence offsets were within 0.38 eV, but 19 missed by over 1 eV, and the worst by 3.9 eV. Sorted afterwards, those with a face that is said to be made neutral by a partly filled plane, or with a warning of a field, did no better than predicting no change, and those with a gap of over 6 eV were about 1.2 eV off. The work and the dipole are unchecked. About a fifth of the library was added after this comparison: most of its magnets, ordered alloys and semimetals, every crystal of over 24 atoms, and those with Pr, Nd or a noble gas.", "properties": {"valence offset": {"bar": "missed, with a mean error in a change of 0.92 eV, against a bar of 0.35 and 1.76 for predicting no change", "least_change_taken_as_resolved": "0.95 eV"}, "conduction offset": {"bar": "missed, with a mean error in a change of 0.70 eV, against a bar of 0.35 and 1.42 for predicting no change", "least_change_taken_as_resolved": "0.95 eV"}}}, "warnings": ["Nothing tests how far the two crystals would react in time, or whether this interface could be grown. Other faces, endings or oxygen contents can give very different values."], "caution": "Some of these results are doubtful; see the notes after them.", "substrate": {"formula": "CdS", "space_group": "P6_3mc", "lattice_lengths_A": [4.149, 4.149, 6.761], "face": "(10-10)", "cells_in_the_ending": 1, "outer_planes_before_relaxing": "CdS, CdS at 1.2 Å", "on_the_relaxed_bare_face": "each element's outermost atom lies at a depth of 0.0 Å for S and 0.8 Å for Cd", "hse06_gap_eV": 2.19, "r2scan_rvv10_gap_without_spin_orbit_coupling_eV": 1.59, "spin_orbit_coupling_included": true, "bare_ionisation_energy_eV": 6.74, "bare_electron_affinity_eV": 4.55}, "film": {"formula": "XeF3", "space_group": "P2_1/c", "lattice_lengths_A": [6.26, 7.213, 6.157], "face": "(010)", "cells_in_the_ending": 1, "outer_planes_before_relaxing": "F, F₂ at 0.7 Å, Xe₂ at 1.4 Å, F₂ at 2.1 Å", "on_the_relaxed_bare_face": "each element's outermost atom lies at a depth of 0.0 Å for F and 1.4 Å for Xe", "note": "The lattice lengths are the unstrained crystal's, and the bare levels the strained film's.", "hse06_gap_eV": 4.23, "r2scan_rvv10_gap_without_spin_orbit_coupling_eV": 3.42, "spin_orbit_coupling_included": true, "bare_ionisation_energy_eV": 9.03, "bare_electron_affinity_eV": 4.8}, "fit": "3 cells of XeF₃(010) on 4 of CdS(10-10), with [101] along [1-210], in 112.2 Å² and 216 atoms; the film is strained by +0.8% and −3.6% in the plane and +1.5% along its normal", "values": {"valence_offset_eV": -2.68, "conduction_offset_eV": -0.64, "work_of_separation_J_per_m2": 0.24, "shortest_distance_across_A": 2.41, "interface_dipole_eV": -0.39, "alignment": "staggered (type II), with the lower conduction edge in XeF₃ and the higher valence edge in CdS"}, "standard_errors": {}, "definitions": {"valence_offset_eV": "The film's valence edge less the substrate's.", "conduction_offset_eV": "The film's conduction edge less the substrate's.", "work_of_separation_J_per_m2": "The energy to part the interface into two relaxed slabs, with the film still strained.", "shortest_distance_across_A": "The shortest distance between an atom of the substrate and one of the film.", "interface_dipole_eV": "How far joining raises the film's levels against the substrate's, from where a common vacuum level puts them."}, "search": ["the learned potential PET-MAD, with D3's dispersion, relaxed 32 placings, and has a work of separation of 0.43 J/m² for this one", "CdS ends, before relaxing and in one cell of its face, in CdS, CdS at 1.2 Å", "XeF₃ ends, before relaxing and in one cell of its face, in F, F₂ at 0.7 Å, Xe₂ at 1.4 Å, F₂ at 2.1 Å"], "other_endings": [], "bonding": "shortest distance across 2.41 Å (F–Cd, the film's atom first); contacts within 1.17 times their covalent radii and 0.7 Å of both atoms' shortest: none", "structure": {"cell_A": [[-8.298, 0.0, 0.0], [-4.149, -13.522, 0.0], [0.0, 0.0, 53.76]], "symbols": "Cd S Cd S Cd S Cd S Cd S Cd S Cd S Cd S Cd S Cd S Cd S Cd S Cd S Cd S Cd S Cd S Cd S Cd S Cd S Cd S Cd S Cd S Cd S Cd S Cd S Cd S Cd S Cd S Cd S Cd S Cd S Cd S Cd S Cd S Cd S Cd S Cd S Cd S Cd S Cd S Cd S Cd S Cd S Cd S Cd S Cd S Cd S Cd S F F F Xe Xe F F F F F F Xe Xe F F F F F F Xe Xe F F F F F F Xe Xe F F F F F F Xe Xe F F F F F F Xe Xe F F F F F F Xe Xe F F F F F F Xe Xe F F F F F F Xe Xe F F F F F F Xe Xe F F F F F F Xe Xe F F F F F F Xe Xe F F F F F F Xe Xe F F F F F F Xe Xe F F F F F F Xe Xe F F F", "substrate_atoms": 96, "positions_from_the_learned_potential_A": [[-6.22, -7.22, 8.16], [-6.22, -2.74, 7.41], [-8.3, -3.4, 8.65], [-8.3, -5.99, 8.8], [-4.15, -6.81, 11.22], [-4.15, -2.58, 11.11], [-6.22, -3.38, 12.34], [-6.22, -5.92, 12.34], [-6.22, -6.76, 14.74], [-6.22, -2.54, 14.74], [-8.3, -3.38, 15.93], [-8.3, -5.92, 15.93], [-4.15, -6.76, 18.33], [-4.15, -2.54, 18.33], [-6.22, -3.38, 19.53], [-6.22, -5.92, 19.53], [-6.22, -6.76, 21.92], [-6.22, -2.54, 21.92], [-8.3, -3.38, 23.15], [-8.3, -5.92, 23.08], [-4.31, -6.69, 25.49], [-4.13, -2.52, 25.5], [-6.2, -3.62, 26.38], [-6.32, -6.04, 26.77], [-10.37, -7.22, 8.16], [-2.07, -2.74, 7.41], [-4.15, -3.4, 8.65], [-4.15, -5.99, 8.8], [-8.3, -6.81, 11.22], [-8.3, -2.58, 11.11], [-2.07, -3.38, 12.34], [-2.07, -5.92, 12.34], [-2.07, -6.76, 14.74], [-2.07, -2.54, 14.74], [-4.15, -3.38, 15.93], [-4.15, -5.92, 15.93], [-8.3, -6.76, 18.33], [-8.3, -2.54, 18.33], [-2.07, -3.38, 19.53], [-2.07, -5.92, 19.53], [-2.07, -6.76, 21.92], [-2.07, -2.54, 21.92], [-4.14, -3.36, 23.13], [-4.16, -5.9, 23.06], [-8.38, -6.69, 25.55], [-8.31, -2.55, 25.53], [-2.09, -3.63, 26.49], [-2.21, -6.06, 26.65], [-2.07, -0.46, 8.16], [-6.22, -9.5, 7.41], [-8.3, -10.16, 8.65], [-8.3, -12.75, 8.8], [-8.3, -0.05, 11.22], [-4.15, -9.35, 11.11], [-6.22, -10.14, 12.34], [-6.22, -12.68, 12.34], [-6.22, -13.52, 14.74], [-6.22, -9.3, 14.74], [-8.3, -10.14, 15.93], [-8.3, -12.68, 15.93], [-4.15, -13.52, 18.33], [-4.15, -9.3, 18.33], [-6.22, -10.14, 19.53], [-6.22, -12.68, 19.53], [-6.22, -13.52, 21.92], [-6.22, -9.3, 21.92], [-8.3, -10.17, 23.12], [-8.3, -12.7, 23.1], [-12.4, -13.49, 25.52], [-4.09, -9.26, 25.5], [-6.16, -10.36, 26.42], [-6.16, -12.77, 26.66], [-6.22, -0.46, 8.16], [-10.37, -9.5, 7.41], [-4.15, -10.16, 8.65], [-4.15, -12.75, 8.8], [-4.15, -0.05, 11.22], [-8.3, -9.35, 11.11], [-10.37, -10.14, 12.34], [-10.37, -12.68, 12.34], [-10.37, -13.52, 14.74], [-10.37, -9.3, 14.74], [-4.15, -10.14, 15.93], [-4.15, -12.68, 15.93], [-8.3, -13.52, 18.33], [-8.3, -9.3, 18.33], [-10.37, -10.14, 19.53], [-10.37, -12.68, 19.53], [-10.37, -13.52, 21.92], [-10.37, -9.3, 21.92], [-4.14, -10.14, 23.14], [-4.15, -12.68, 23.06], [-8.29, -13.45, 25.61], [-8.2, -9.26, 25.47], [-10.27, -10.28, 26.48], [-10.38, -12.71, 26.69], [-6.75, -8.39, 46.35], [-7.14, -11.41, 45.71], [-11.21, -9.68, 45.63], [-4.11, -8.3, 44.87], [-8.2, -8.41, 44.95], [-5.38, -6.98, 44.12], [-9.33, -5.24, 44.07], [-9.66, -8.44, 43.54], [-7.55, -10.66, 42.6], [-7.27, -7.54, 41.92], [-7.43, -4.77, 41.84], [-10.3, -10.62, 41.15], [-1.99, -6.12, 41.14], [-9.01, -11.97, 40.47], [-9.2, -9.17, 40.38], [-8.88, -6.09, 39.69], [-6.83, -8.34, 38.86], [-7.13, -11.42, 38.17], [-11.08, -9.7, 38.08], [-4.1, -8.37, 37.46], [-8.25, -8.38, 37.42], [-5.43, -7.05, 36.82], [-9.37, -5.31, 36.72], [-9.7, -8.41, 36.01], [-7.62, -10.66, 35.21], [-7.29, -7.57, 34.51], [-7.5, -4.79, 34.42], [-10.3, -10.63, 33.8], [-2.09, -6.19, 33.73], [-9.0, -12.01, 33.29], [-9.17, -9.21, 33.0], [-9.03, -6.24, 32.22], [-7.13, -8.55, 31.25], [-6.94, -11.71, 31.03], [-3.26, -10.25, 30.09], [-4.42, -8.67, 29.85], [-8.55, -8.71, 29.86], [-5.47, -7.03, 29.63], [-9.27, -5.7, 29.22], [-10.0, -8.92, 28.34], [-2.6, -3.88, 46.35], [-2.99, -6.9, 45.71], [-7.06, -5.17, 45.63], [-8.25, -3.8, 44.87], [-4.05, -3.9, 44.95], [-1.23, -2.47, 44.12], [-5.18, -0.73, 44.07], [-5.51, -3.93, 43.54], [-3.4, -6.15, 42.6], [-3.12, -3.03, 41.92], [-3.28, -0.26, 41.84], [-6.15, -6.11, 41.15], [-6.14, -1.61, 41.14], [-4.86, -7.46, 40.47], [-5.05, -4.66, 40.38], [-4.74, -1.58, 39.69], [-2.68, -3.84, 38.86], [-2.98, -6.91, 38.17], [-6.93, -5.2, 38.08], [-8.25, -3.87, 37.46], [-4.1, -3.87, 37.42], [-1.28, -2.54, 36.82], [-5.22, -0.8, 36.72], [-5.55, -3.9, 36.01], [-3.47, -6.16, 35.21], [-3.14, -3.07, 34.51], [-3.35, -0.28, 34.42], [-6.23, -6.12, 33.7], [-6.22, -1.6, 33.75], [-5.01, -7.49, 32.93], [-5.13, -4.68, 32.89], [-4.83, -1.51, 32.24], [-2.95, -4.22, 31.2], [-3.09, -7.62, 30.86], [-7.12, -5.25, 30.74], [-8.48, -4.04, 29.97], [-4.43, -3.74, 29.95], [-1.73, -3.27, 28.73], [-4.0, -1.03, 28.5], [-5.94, -3.15, 28.61], [-10.9, -12.89, 46.35], [-7.14, -2.39, 45.71], [-2.91, -0.66, 45.63], [-8.25, -12.81, 44.87], [-4.05, -12.92, 44.95], [-9.53, -11.49, 44.12], [-5.18, -9.75, 44.07], [-5.51, -12.94, 43.54], [-7.55, -1.64, 42.6], [-11.42, -12.05, 41.92], [-3.28, -9.27, 41.84], [-2.0, -1.6, 41.15], [-6.14, -10.63, 41.14], [-9.01, -2.95, 40.47], [-0.9, -0.16, 40.38], [-4.74, -10.6, 39.69], [-10.98, -12.85, 38.86], [-7.13, -2.41, 38.17], [-2.78, -0.69, 38.08], [-8.25, -12.88, 37.46], [-4.1, -12.89, 37.42], [-9.58, -11.55, 36.82], [-5.22, -9.82, 36.72], [-5.55, -12.92, 36.01], [-7.62, -1.65, 35.21], [-11.44, -12.08, 34.51], [-3.35, -9.3, 34.42], [-2.03, -1.61, 33.76], [-6.17, -10.61, 33.78], [-9.11, -3.0, 33.06], [-0.89, -0.2, 32.96], [-4.73, -10.55, 32.32], [-10.26, -12.22, 31.1], [-7.36, -2.73, 30.97], [-2.44, -1.12, 30.79], [-7.51, -13.16, 29.81], [-11.51, -13.39, 30.04], [-8.42, -11.69, 28.79], [-5.76, -9.82, 28.7], [-8.53, -1.1, 28.92]], "relaxed_positions_A": [[-6.22, -7.22, 8.16], [-6.22, -2.74, 7.41], [-8.3, -3.4, 8.65], [-8.3, -5.99, 8.8], [-4.15, -6.81, 11.22], [-4.15, -2.58, 11.11], [-6.22, -3.38, 12.34], [-6.22, -5.92, 12.34], [-6.22, -6.76, 14.74], [-6.22, -2.54, 14.74], [-8.3, -3.38, 15.93], [-8.3, -5.92, 15.93], [-4.15, -6.76, 18.33], [-4.15, -2.54, 18.33], [-6.22, -3.38, 19.53], [-6.22, -5.92, 19.53], [-6.22, -6.76, 21.92], [-6.22, -2.54, 21.92], [-8.3, -3.41, 23.08], [-8.3, -5.95, 23.14], [-4.26, -6.74, 25.56], [-4.08, -2.58, 25.48], [-6.17, -3.68, 26.27], [-6.27, -6.04, 26.89], [-10.37, -7.22, 8.16], [-2.07, -2.74, 7.41], [-4.15, -3.4, 8.65], [-4.15, -5.99, 8.8], [-8.3, -6.81, 11.22], [-8.3, -2.58, 11.11], [-2.07, -3.38, 12.34], [-2.07, -5.92, 12.34], [-2.07, -6.76, 14.74], [-2.07, -2.54, 14.74], [-4.15, -3.38, 15.93], [-4.15, -5.92, 15.93], [-8.3, -6.76, 18.33], [-8.3, -2.54, 18.33], [-2.07, -3.38, 19.53], [-2.07, -5.92, 19.53], [-2.07, -6.76, 21.92], [-2.07, -2.54, 21.92], [-4.14, -3.41, 23.07], [-4.16, -5.94, 23.13], [-8.33, -6.72, 25.6], [-8.28, -2.59, 25.5], [-2.04, -3.75, 26.35], [-2.16, -6.15, 26.8], [-2.07, -0.46, 8.16], [-6.22, -9.5, 7.41], [-8.3, -10.16, 8.65], [-8.3, -12.75, 8.8], [-8.3, -0.05, 11.22], [-4.15, -9.35, 11.11], [-6.22, -10.14, 12.34], [-6.22, -12.68, 12.34], [-6.22, -13.52, 14.74], [-6.22, -9.3, 14.74], [-8.3, -10.14, 15.93], [-8.3, -12.68, 15.93], [-4.15, -13.52, 18.33], [-4.15, -9.3, 18.33], [-6.22, -10.14, 19.53], [-6.22, -12.68, 19.53], [-6.22, -13.52, 21.92], [-6.22, -9.3, 21.92], [-8.3, -10.15, 23.09], [-8.3, -12.69, 23.11], [-12.35, -13.55, 25.52], [-4.09, -9.32, 25.5], [-6.19, -10.41, 26.27], [-6.13, -12.81, 26.7], [-6.22, -0.46, 8.16], [-10.37, -9.5, 7.41], [-4.15, -10.16, 8.65], [-4.15, -12.75, 8.8], [-4.15, -0.05, 11.22], [-8.3, -9.35, 11.11], [-10.37, -10.14, 12.34], [-10.37, -12.68, 12.34], [-10.37, -13.52, 14.74], [-10.37, -9.3, 14.74], [-4.15, -10.14, 15.93], [-4.15, -12.68, 15.93], [-8.3, -13.52, 18.33], [-8.3, -9.3, 18.33], [-10.37, -10.14, 19.53], [-10.37, -12.68, 19.53], [-10.37, -13.52, 21.92], [-10.37, -9.3, 21.92], [-4.15, -10.16, 23.09], [-4.15, -12.7, 23.11], [-8.25, -13.52, 25.54], [-8.27, -9.3, 25.5], [-10.32, -10.44, 26.36], [-10.32, -12.84, 26.76], [-6.82, -8.37, 46.29], [-7.22, -11.39, 45.64], [-11.28, -9.66, 45.57], [-4.18, -8.29, 44.8], [-8.28, -8.4, 44.88], [-5.46, -6.97, 44.06], [-9.4, -5.23, 44.0], [-9.73, -8.42, 43.48], [-7.62, -10.64, 42.53], [-7.34, -7.53, 41.86], [-7.5, -4.75, 41.78], [-10.37, -10.61, 41.09], [-2.07, -6.11, 41.08], [-9.08, -11.95, 40.4], [-9.27, -9.16, 40.32], [-8.96, -6.08, 39.62], [-6.91, -8.33, 38.79], [-7.2, -11.41, 38.11], [-11.15, -9.69, 38.02], [-4.17, -8.36, 37.39], [-8.32, -8.37, 37.35], [-5.5, -7.03, 36.76], [-9.44, -5.3, 36.66], [-9.77, -8.4, 35.94], [-7.69, -10.65, 35.14], [-7.36, -7.56, 34.44], [-7.57, -4.78, 34.35], [-10.39, -10.61, 33.74], [-2.17, -6.16, 33.67], [-9.12, -11.99, 33.19], [-9.21, -9.23, 32.98], [-9.1, -6.18, 32.2], [-7.26, -8.18, 31.07], [-6.75, -11.92, 31.03], [-4.31, -10.66, 29.35], [-4.62, -8.77, 29.77], [-8.73, -8.72, 29.82], [-4.94, -6.87, 30.12], [-9.15, -5.55, 29.26], [-10.21, -9.33, 28.53], [-2.67, -3.87, 46.29], [-3.07, -6.89, 45.64], [-7.14, -5.16, 45.57], [-8.33, -3.78, 44.8], [-4.13, -3.89, 44.88], [-1.31, -2.46, 44.06], [-5.26, -0.72, 44.0], [-5.58, -3.92, 43.48], [-3.47, -6.14, 42.53], [-3.19, -3.02, 41.86], [-3.35, -0.25, 41.78], [-6.22, -6.1, 41.09], [-6.22, -1.6, 41.08], [-4.93, -7.45, 40.4], [-5.12, -4.65, 40.32], [-4.81, -1.57, 39.62], [-2.76, -3.82, 38.79], [-3.05, -6.9, 38.11], [-7.0, -5.18, 38.02], [-8.32, -3.85, 37.39], [-4.18, -3.86, 37.35], [-1.35, -2.53, 36.76], [-5.29, -0.79, 36.66], [-5.62, -3.89, 35.94], [-3.54, -6.14, 35.14], [-3.21, -3.05, 34.44], [-3.42, -0.27, 34.35], [-6.3, -6.11, 33.65], [-6.27, -1.6, 33.71], [-5.07, -7.48, 32.96], [-5.18, -4.7, 32.86], [-4.86, -1.53, 32.26], [-2.93, -4.42, 31.02], [-3.19, -8.79, 31.12], [-7.16, -5.17, 30.69], [-8.39, -3.9, 29.9], [-4.37, -3.77, 29.81], [-1.61, -3.2, 28.69], [-3.84, -1.07, 28.4], [-5.84, -3.04, 28.57], [-10.97, -12.88, 46.29], [-7.22, -2.38, 45.64], [-2.99, -0.65, 45.57], [-8.33, -12.8, 44.8], [-4.13, -12.9, 44.88], [-9.61, -11.47, 44.06], [-5.26, -9.74, 44.0], [-5.58, -12.93, 43.48], [-7.62, -1.63, 42.53], [-11.49, -12.04, 41.86], [-3.35, -9.26, 41.78], [-2.07, -1.59, 41.09], [-6.22, -10.61, 41.08], [-9.08, -2.94, 40.4], [-0.97, -0.14, 40.32], [-4.81, -10.58, 39.62], [-11.06, -12.84, 38.79], [-7.2, -2.39, 38.11], [-2.85, -0.68, 38.02], [-8.32, -12.87, 37.39], [-4.18, -12.88, 37.35], [-9.65, -11.54, 36.76], [-5.29, -9.8, 36.66], [-5.62, -12.9, 35.94], [-7.69, -1.64, 35.14], [-11.51, -12.07, 34.44], [-3.42, -9.28, 34.35], [-2.12, -1.6, 33.71], [-6.25, -10.63, 33.73], [-9.19, -2.97, 33.02], [-0.95, -0.2, 32.96], [-4.8, -10.6, 32.32], [-10.38, -11.8, 30.86], [-7.2, -2.71, 31.0], [-2.48, -1.19, 30.75], [-7.34, -13.2, 29.65], [-11.45, -13.31, 30.07], [-8.06, -11.59, 28.76], [-6.04, -8.92, 28.36], [-8.39, -1.24, 29.19]], "largest_force_eV_per_A": 0.178}, "notes_on_the_results": {"warnings": ["The joined cell has rearranged, moving an atom of F in XeF₃ by 2.4 Å, and another search could end elsewhere.", "XeF₃ relaxed to a volume 11% under that of the measured structure from which it started.", "This crystal is an adduct of XeF₂ and XeF₄ molecules, and has no trivalent xenon."]}, "run_times": ["structure search with the learned potential PET-MAD and D3 (216 atoms): 778 s on 16 vCPUs (AMD EPYC).", "r²SCAN+rVV10 potentials and edges of a bulk crystal in our DFT code, 2 runs (4 to 16 atoms): 5 to 9 s each on 16 vCPUs (AMD EPYC, Intel Xeon).", "HSE06 band edges of a bulk crystal in our DFT code, 2 runs (4 to 16 atoms): 10 to 23 s each on 16 vCPUs (AMD EPYC, Intel Xeon).", "r²SCAN+rVV10 relaxation of a slab in our DFT code, 3 runs (96 to 216 atoms): 62 to 1,779 s each on 16 vCPUs (AMD EPYC, Intel Xeon).", "r²SCAN+rVV10 single point of a slab in our DFT code, 3 runs (96 to 216 atoms): 93 to 370 s each on 16 vCPUs (AMD EPYC, Intel Xeon)."]}